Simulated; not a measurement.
{"formula": "Cd4As2I3", "space_group": "Pa-3", "property": "relaxed structure and ground state", "method": {"name": "r²SCAN", "program": "dft", "spin_orbit_shift_from": {"band gap": "r²SCAN+SOC", "formation energy": "r²SCAN+SOC"}, "in_general": "The crystal is relaxed with density functional theory in a plane-wave PAW code, using r²SCAN, a meta-GGA functional, with spin. DFT starts from a learned potential's guess (PET-MAD or PET-OMat) where that lies near the starting structure, and from the starting structure too where the guess goes far. A few collinear magnetic orders are tried wherever a moment survives, and the relaxation keeps the starting symmetry unless such an order lowers it. All this is at 0 K, for perfectly ordered crystals, without zero-point energy, spin–orbit coupling, a Hubbard U or long-range dispersion forces."}, "values": {"volume_Å3_per_atom": 31.51, "density_g_per_cm3": 5.74, "formation_energy_eV_per_atom": -0.472, "cohesive_energy_eV_per_atom": 2.0, "band_gap_eV": 1.77, "least_direct_gap_eV": 1.77, "formation_energy_with_spin_orbit_eV_per_atom": -0.463, "band_gap_with_spin_orbit_eV": 1.74, "magnetic_order": "none"}, "structure": {"cell": {"a": 13.14}, "sites": [["Cd", "8c", 0.22, 0.22, 0.22], ["Cd", "24d", 0.0009, 0.2436, 0.5357], ["As", "8c", 0.1065, 0.1065, 0.1065], ["As", "8c", 0.4467, 0.4467, 0.4467], ["I", "24d", 0.0621, 0.7398, 0.6857]], "relaxed_in": "r²SCAN", "starting_structure": "a measured one from the Crystallography Open Database", "before_relaxation": {"space_group": "Pa-3", "cell": {"a": 12.993}, "sites": [["Cd", "8c", 0.2176, 0.2176, 0.2176], ["Cd", "24d", 0.0048, 0.2417, 0.5341], ["As", "8c", 0.1033, 0.1033, 0.1033], ["As", "8c", 0.4467, 0.4467, 0.4467], ["I", "24d", 0.0631, 0.7433, 0.6862]]}}, "measured": ["Measured at an unlisted temperature: a = 12.993 Å (Gallay et al., Acta Crystallographica B, 1975; COD 1001624). The relaxed volume is 3.4% larger. In the measured cell, the relaxed fractional coordinates put every atom within 0.08 Å of its measured place."], "notes_on_the_results": {"notes": ["Relaxed Cd₄As₂I₃: space group Pa-3, 72 atoms in the primitive cell, 31.51 Å³ per atom, 5.74 g/cm³", "Neighbours: Cd1 has 1 As at 2.58 Å and 3 I at 2.95 Å [CdAsI₃, with angles of 90 and 125°]. Cd2 has 2 As at 2.58 and 2.61 Å (148° apart) and 4 I (2 at 3.03 to 3.32 and 2 at 3.72 to 3.75 Å) [1 more I at 4.50 Å]. As1 has 4 Cd at 2.58 Å. As2 has 1 As at 2.43 Å and 3 Cd at 2.61 Å. I has 5 Cd (3 at 2.95 to 3.32 and 2 at 3.72 to 3.75 Å). The shortest Cd–Cd distance is 3.79 Å.", "Formation energy: −0.472 eV per atom, from hcp Cd (space group P6_3/mmc), black As (space group Cmce, not its usual form) and solid I₂ (space group Cmce).", "Magnetism: no moments survive from a start with parallel spins.", "Band gap (r²SCAN): 1.77 eV, direct, at Γ.", "Band gap in r²SCAN, with spin–orbit coupling: 1.74 eV, against 1.77 eV without it. With it the gap is direct, or nearly so.", "In r²SCAN the coupling raises the formation energy by 0.009 eV per atom, to −0.463."]}, "run_times": {"this_calculation": ["The learned potential PET-MAD, first guess at the structure, which DFT may not use (72 atoms): 12 s on 4 vCPUs (Intel Xeon).", "r²SCAN single point, 2 runs (72 atoms): 33 s (4 k-points, spin-polarised) and 34 s (3×3×3 k-mesh) on 16 vCPUs (AMD EPYC).", "r²SCAN single point (72 atoms, 4 k-points): 48 s on 4 vCPUs (AMD EPYC).", "r²SCAN relaxation (72 atoms, 4 k-points, 5 steps): 41 s on 16 vCPUs (AMD EPYC).", "r²SCAN single point with band energies, 2 runs (72 atoms, 4 k-points): 21 s (bands at 2 k-points) and 58 s (bands at 6 k-points) on 16 vCPUs.", "r²SCAN+SOC single point with band energies (72 atoms, 4 k-points, bands at 4 k-points): 2.6 min on 16 vCPUs (AMD EPYC).", "Together these used 95 vCPU-minutes."]}}